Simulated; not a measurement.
{"formula": "BaSr2Sc2O6", "space_group": "I4/mmm", "property": "spin–orbit splittings at the band edges", "method": {"name": "r²SCAN with spin–orbit coupling", "program": "dft", "known_error": "In our tests on 11 semiconductors with no atom heavier than tellurium, r²SCAN's split-off energies were typically 5% under the measured ones (in Carrier and Wei, arXiv:cond-mat/0403409), while its gaps are usually too narrow, and its spin splittings have had only one test against measurement (Sakano et al., arXiv:1205.3005)."}, "notes": ["The bands, and so the gap, were made self-consistent with spin–orbit coupling, with no atom moved.", "The crystal has an inversion, which with time reversal keeps every level twofold, so no band's spins are split.", "Coordinates of k are in the reciprocal axes of the conventional cell.", "The remaining notes are on the crystal's structure and ground state.", "The gap in r²SCAN is typically 20 to 30% too narrow, by our tests."], "values": {"r²SCAN_gap_without_the_coupling_eV": 2.35, "r²SCAN_gap_with_the_coupling_eV": 2.35, "valence_top_at": "near k = (0.5, 0.5, 0.25)", "conduction_bottom_at": "near k = (0.5, 0.5, 0.25)", "valence_spin_splitting_meV": 0, "valence_spin_splitting_coefficient_α_eV_Å": 0, "conduction_spin_splitting_meV": 0, "conduction_spin_splitting_coefficient_α_eV_Å": 0}, "structure": {"cell": {"a": 4.098, "c": 20.676}, "sites": [["Ba", "2a", 0, 0, 0], ["Sr", "4e", 0, 0, 0.1824], ["Sc", "4e", 0, 0, 0.3924], ["O", "4e", 0, 0, 0.2989], ["O", "8g", 0, 0.5, 0.0895]], "relaxed_in": "r²SCAN", "starting_structure": "a calculated one from the Open Quantum Materials Database"}, "ground_state": {"method": "r²SCAN", "program": "dft", "energy_above_hull_meV_per_atom": 55, "magnetic_order": "none"}, "notes_on_the_results": {"notes": ["Without the coupling, neither edge is a threefold level that lies clear of the other bands, so no split-off energy is given."]}, "run_times": {"this_property": ["r²SCAN+SOC single point with band energies (11 atoms, 64 k-points, with a search for the band edges over many further k-points): 13 s on 16 vCPUs (AMD EPYC)."]}}